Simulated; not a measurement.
{"title": "On GaF₃(01-12) at its fivefold site, SiHCl(CH₃)₂ hands one H to one Ga atom, and leaves with one of the surface's halogen atoms", "sort": "barrier of a ligand exchange", "process": "A model of a step in thermal atomic layer etching. Materials and reagents are varied systematically, so this pair needn't be a known or workable etch.", "equation": "F* + SiHCl(CH₃)₂ → H* + SiFCl(CH₃)₂", "notation": "A star marks what is bound to the surface. Each gas is the one written molecule, though some would condense or form dimers, as those of Al and Ga do strongly.", "surface": "GaF₃(01-12) at its fivefold site. The reacting atom is one of the top Ga atoms, chosen for its low coordination. It starts with 5 F as neighbours, of which no F is terminal. Only paths that hand the ligand to that atom were searched.", "series": [{"series": "On fluorides and fluorinated surfaces, SiHCl(CH₃)₂ hands one H to a metal atom, and leaves with one of the surface's halogen atoms", "what_changes": "the surface", "here": "GaF₃(01-12) at its fivefold site"}, {"series": "On surfaces of GaF₃, SiHCl(CH₃)₂ hands one H to a metal atom, and leaves with one of the surface's halogen atoms", "what_changes": "the face or the site", "here": "GaF₃(01-12) at its fivefold site"}, {"series": "On the fivefold site of the (01-12) face of a trifluoride of corner-sharing octahedra, SiHCl(CH₃)₂ hands one H to a metal atom, and leaves with one of the surface's halogen atoms", "what_changes": "the compound", "here": "GaF₃"}, {"series": "On GaF₃(01-12) at its fivefold site, a reagent hands one H to one Ga atom, and leaves with one of the surface's halogen atoms", "what_changes": "the reagent", "here": "SiHCl(CH₃)₂"}], "method": {"slab": "The slab was cut from the crystal, at r²SCAN+rVV10's lattice, as a stoichiometric and nonpolar one whose ending the learned potential PET-MAD chose. Both its sides were relaxed in r²SCAN+rVV10 before its lowest atoms were held. For this record DFT relaxed all but the 56 held atoms of the slab's 192 (Ga₄₈F₁₄₄), in a periodic cell of 14.21 by 14.21 Å at 86° (2.01 nm²) that is 27.5 Å high.", "dft": "Plane-wave PAW DFT, with a cutoff of 570 eV (around which the plane waves fade out), the Γ point alone, Gaussian smearing of 0.02 eV and a dipole correction. Each gas is one molecule in a box, at the same cutoff. Structures were converged on r²SCAN+rVV10's own forces, to 0.03 eV/Å unless a doubt says otherwise, by our optimiser, in which a learned potential only chooses the next point. Each energy is then a single point with a search for lower electronic states, magnetic ones included. The values in HSE06-D3(BJ), rev-vdW-DF2, RPBE and ωB97M-V are such single points on r²SCAN+rVV10's structures, and not those methods' own minima or saddles. RPBE has no dispersion term, so can put a state that dispersion binds, as it does a large adsorbed molecule, far too high.", "search": "Paths were searched with the potential PET-MAD (PET-MAD-S 1.6, learned from r²SCAN without spin), with D3(BJ) added. From 16 choices of reacting atoms it relaxed 207 poses with the bonds half made, tried to climb from 39 of them to saddles, and drove the bonds from 20 other starts, and found 36 paths, repeats included. The choices were of these sorts: Si goes to a terminal F that isn't bonded to that Ga atom; Si goes to a bridging F of the same Ga atom; Si goes to a bridging F that isn't bonded to that Ga atom. 7 of the lowest paths were then tried in the DFT run that gave the path that was first chosen. Each saddle has a negative curvature in DFT, and was followed down on both sides. A lower path, or another reaction altogether, may exist. Any barrier between the gas and the path's start wasn't searched for in DFT. Where a path's products lie above its saddle, it was ranked mostly by their energy in the potential. The potential also searched for deeper bound states, from about 30 starts in which the ligand had already passed. In r²SCAN+rVV10, none had a rise to the products over 0.1 eV above the path's largest.", "zero_point_terms": "They are harmonic, from the vibrations of 19 atoms at and around the reacting bonds, with all the others held.", "warnings": "The optimiser's points go through the program's interface for dynamics, which can warn of a trajectory's energy whenever the search jumps to an unrelated structure. A real change of electronic state at a given structure shows against its single point, and is then listed as a doubt."}, "known_errors": ["This sort missed our check against the temperatures at which chlorosilanes begin to exchange Cl for F on fluoride powders, which tests only an order. Over 14 cases, the path's highest point over the free reagent in r²SCAN+rVV10 put 16 of 22 like pairs (73%) in the measured order, where the mark was 75% and chance gives 50%. No other reagent or sort of surface was tested. Si(CH₃)₄, which doesn't react, lay above SiCl₄ on 5 of the 5 fluorides that have both values, where the mark was 5 of 6. No single step's measured barrier was found.", "A search with twice the effort and another seed led DFT to a highest saddle or a product over 0.1 eV lower in 8 of 28 repeated cases (by up to 1.19 eV), and to another sort of outcome in 3. On bare oxides alone, it found a lower one in 4 of 7. A finer k-mesh changed 14 cases' energies by 0.003 eV on average (0.4% of their mean size), and by at most 0.01.", "Molecules and crystals passed our check of the changes between like cases, against measured or tabulated enthalpies, which include the vibrations that these energies lack. r²SCAN+rVV10's mean errors, with their shares of the enthalpies' mean size, were 0.17 eV (5%) for 19 sublimations of halides, 0.10 eV (9%) for 13 gaseous dimers and adducts, 0.31 eV (33%) for 9 gas reactions that each exchange two to four F for Cl (half of it from InF₃ alone) and 0.33 eV (35%) for 4 reactions that form gaseous acetylacetonates. In the first two groups its values mostly lie above the enthalpies. On r²SCAN+rVV10's structures the four shares were 4, 8, 50 and 52% in HSE06-D3(BJ); 11, 10, 39 and 46% in rev-vdW-DF2; 43, 42, 41 and 53% in RPBE; 4, 5, 35 and 24% in ωB97M-V.", "Energies are electronic ones, extrapolated to no smearing, with no zero-point, thermal or entropy terms and no spin–orbit coupling. They hold for this slab and coverage, and the slab's size wasn't varied for this case."], "reacting_bonds": {"site_and_mechanism": "Si goes to a terminal F that isn't bonded to that Ga atom", "bonds_to_form": ["H194–Ga44", "Si193–F183"], "bonds_to_break": ["Si193–H194"]}, "outcome": "One saddle was found on the path. The step's largest rise is from the path's end to the products apart. ", "values": [{"quantity": "barrier", "definition": "The energy of the saddle less that of the path's start.", "eV": {"r²SCAN+rVV10": 0.56, "HSE06-D3(BJ)": 0.57, "rev-vdW-DF2": 0.52, "RPBE": 0.6, "ωB97M-V": 0.53}, "agreement": "The slab's 4 methods with dispersion span 0.05 eV, or 9% of r²SCAN+rVV10's value.", "zero_point_term_to_add_eV": {"r²SCAN+rVV10": -0.01}}, {"quantity": "saddle's energy from the gas", "definition": "The energy of the saddle less that of the reactants apart. It's negative where the saddle lies below the gas's level.", "eV": {"r²SCAN+rVV10": -0.65, "HSE06-D3(BJ)": -0.51, "rev-vdW-DF2": -0.49, "RPBE": 0.48, "ωB97M-V": -0.56}, "agreement": "The slab's 4 methods with dispersion agree on the sign, and span 0.16 eV, or 25% of r²SCAN+rVV10's value. RPBE, without dispersion, has the opposite sign to r²SCAN+rVV10.", "zero_point_term_to_add_eV": {"r²SCAN+rVV10": 0.03}}, {"quantity": "reverse barrier", "definition": "The energy of the saddle less that of the path's end.", "eV": {"r²SCAN+rVV10": 0.78, "HSE06-D3(BJ)": 0.83, "rev-vdW-DF2": 0.82, "RPBE": 0.98, "ωB97M-V": 0.9}, "agreement": "The slab's 4 methods with dispersion span 0.12 eV, or 15% of r²SCAN+rVV10's value.", "zero_point_term_to_add_eV": {"r²SCAN+rVV10": 0.0}}, {"quantity": "largest rise", "definition": "Each method's own largest rise from one state to a later one, between the reactants and the products, among the states that it calculated. In r²SCAN+rVV10 it's from the path's end to the products apart.", "eV": {"r²SCAN+rVV10": 1.34, "HSE06-D3(BJ)": 1.28, "rev-vdW-DF2": 1.11, "RPBE": 0.6, "ωB97M-V": 1.33}, "agreement": "The slab's 4 methods with dispersion span 0.23 eV, or 17% of r²SCAN+rVV10's value.", "zero_point_term_to_add_eV": {"r²SCAN+rVV10": -0.03}}, {"quantity": "adsorption energy", "definition": "The energy of the path's start less that of the reactants apart. It's negative where the gas binds, before it reacts. Only places near the reacting sites were searched.", "eV": {"r²SCAN+rVV10": -1.21, "HSE06-D3(BJ)": -1.09, "rev-vdW-DF2": -1.02, "RPBE": -0.11, "ωB97M-V": -1.1}, "agreement": "The slab's 4 methods with dispersion agree on the sign, and span 0.19 eV, or 16% of r²SCAN+rVV10's value. RPBE, without dispersion, has the same sign as r²SCAN+rVV10.", "zero_point_term_to_add_eV": {"r²SCAN+rVV10": 0.03}}, {"quantity": "reaction energy", "definition": "The energy of the products apart less that of the reactants apart. It's negative where the step releases energy. The surface after was relaxed from this path's end, and may not be in its lowest form.", "eV": {"r²SCAN+rVV10": -0.09, "HSE06-D3(BJ)": -0.07, "rev-vdW-DF2": -0.2, "RPBE": -0.12, "ωB97M-V": -0.13}, "agreement": "The slab's 4 methods with dispersion agree on the sign, and span 0.13 eV. RPBE, without dispersion, has the same sign as r²SCAN+rVV10.", "zero_point_term_to_add_eV": {"r²SCAN+rVV10": -0.01}}, {"quantity": "reaction energy before anything leaves", "definition": "The energy of the path's end less that of the reactants apart.", "eV": {"r²SCAN+rVV10": -1.43, "HSE06-D3(BJ)": -1.35, "rev-vdW-DF2": -1.31, "RPBE": -0.49, "ωB97M-V": -1.46}, "agreement": "The slab's 4 methods with dispersion agree on the sign, and span 0.15 eV, or 10% of r²SCAN+rVV10's value. RPBE, without dispersion, has the same sign as r²SCAN+rVV10.", "zero_point_term_to_add_eV": {"r²SCAN+rVV10": 0.02}}, {"quantity": "desorption energy of what leaves", "definition": "The energy of the products apart less that of the path's end. It includes the surface's relaxation afterwards, and no barrier to it was searched for.", "eV": {"r²SCAN+rVV10": 1.34, "HSE06-D3(BJ)": 1.28, "rev-vdW-DF2": 1.11, "RPBE": 0.37, "ωB97M-V": 1.33}, "agreement": "The slab's 4 methods with dispersion agree on the sign, and span 0.23 eV, or 17% of r²SCAN+rVV10's value. RPBE, without dispersion, has the same sign as r²SCAN+rVV10.", "zero_point_term_to_add_eV": {"r²SCAN+rVV10": -0.03}}], "rate_constants": {"about": "log₁₀ of rates in s⁻¹ over one saddle at one site, by harmonic transition-state theory. Each takes its method's energies, and r²SCAN+rVV10's quantum vibrations of the atoms that the zero-point terms cover, with those under 50 cm⁻¹ raised to that. The spread is that of the methods with dispersion. It isn't the whole error, since tunnelling, other paths, anharmonic motion and the other atoms' entropy are left out. None is given where a barrier is too low for the theory, or from a molecule that the method binds by under 3kT. They haven't been checked against measurements, and aren't rates of growth or etching.", "tables": [{"of": "From the gas over the saddle. It's for a free site and an ideal gas at 1 Torr, and holds while adsorbed molecules mostly desorb again. None is given where they would mostly fill the site. The products lie above this saddle, so the whole step can be far slower.", "rates": [{"celsius": 150, "log10_per_second": {"r²SCAN+rVV10": null, "HSE06-D3(BJ)": null, "rev-vdW-DF2": 4.7, "RPBE": -7.0, "ωB97M-V": null}}, {"celsius": 250, "log10_per_second": {"r²SCAN+rVV10": null, "HSE06-D3(BJ)": 3.9, "rev-vdW-DF2": 3.7, "RPBE": -5.7, "ωB97M-V": 4.3}}, {"celsius": 350, "log10_per_second": {"r²SCAN+rVV10": 4.3, "HSE06-D3(BJ)": 3.2, "rev-vdW-DF2": 3.1, "RPBE": -4.9, "ωB97M-V": 3.6}, "spread_in_decades": 1.2}]}, {"of": "From the path's start over the saddle. The molecule can desorb instead, so this doesn't rank gases by how readily they react. The products lie above this saddle, so the whole step can be far slower.", "rates": [{"celsius": 150, "log10_per_second": {"r²SCAN+rVV10": 5.4, "HSE06-D3(BJ)": 5.2, "rev-vdW-DF2": 5.8, "RPBE": null, "ωB97M-V": 5.7}, "spread_in_decades": 0.6}, {"celsius": 250, "log10_per_second": {"r²SCAN+rVV10": 6.6, "HSE06-D3(BJ)": 6.5, "rev-vdW-DF2": 7.0, "RPBE": null, "ωB97M-V": 6.9}, "spread_in_decades": 0.5}, {"celsius": 350, "log10_per_second": {"r²SCAN+rVV10": 7.5, "HSE06-D3(BJ)": 7.4, "rev-vdW-DF2": 7.8, "RPBE": null, "ωB97M-V": 7.7}, "spread_in_decades": 0.4}]}, {"of": "Backwards from the path's end over the saddle. The molecule can desorb instead, so this doesn't rank gases by how readily they react.", "rates": [{"celsius": 150, "log10_per_second": {"r²SCAN+rVV10": 2.5, "HSE06-D3(BJ)": 1.9, "rev-vdW-DF2": 2.1, "RPBE": 0.2, "ωB97M-V": 1.0}, "spread_in_decades": 1.5}, {"celsius": 250, "log10_per_second": {"r²SCAN+rVV10": 4.2, "HSE06-D3(BJ)": 3.8, "rev-vdW-DF2": 3.9, "RPBE": 2.4, "ωB97M-V": 3.1}, "spread_in_decades": 1.1}, {"celsius": 350, "log10_per_second": {"r²SCAN+rVV10": 5.5, "HSE06-D3(BJ)": 5.1, "rev-vdW-DF2": 5.2, "RPBE": 3.9, "ωB97M-V": 4.5}, "spread_in_decades": 1.0}]}]}, "states": {"about": "All of these are r²SCAN+rVV10's, unless a key names another method. An atom's number is its place in the cell, and a bonded neighbour is any atom within about 1.3 times the sum of the covalent radii, which at a saddle can be a mere contact. Energies count from the surface before the step, with any arriving gas far away. An imaginary wavenumber is from DFT's curvature along a direction that the optimiser's model gave, so its size is a lower limit. Stiff vibrations are the harmonic ones above 1300 cm⁻¹, of the atoms around the reacting bonds alone. A slab's gap and edges are those of the whole thin slab at its k-points, surface states and underside included, so they aren't the material's own. Where a molecule has no bound empty level, its LUMO is a state of its box. The dipole is the whole cell's, and is positive where its positive end is on top.", "in_order": [{"state": "the surface before the step", "is": "a minimum", "bonded_neighbours_Å": {"Ga44": "F173 1.83, F96 1.84, F172 1.84, F171 1.85, F175 1.85", "F183": "Ga45 1.74"}, "bader_charges_e": {"Ga44": 2.23, "F183": -0.72}, "gap_eV": {"r²SCAN+rVV10": 4.49, "HSE06-D3(BJ)": 6.03}, "band_edges_from_the_vacuum_eV": {"r²SCAN+rVV10": {"highest_filled": -10.25, "lowest_empty": -5.76}, "HSE06-D3(BJ)": {"highest_filled": -11.43, "lowest_empty": -5.4}}, "dipole_e_Å": 0.0}, {"state": "the arriving gas", "is": "a molecule of SiC₂H₇Cl", "lengths_Å": {"Si193–H194": 1.48}, "bonded_neighbours_Å": {"Si193": "H194 1.48, C196 1.86, C200 1.86, Cl195 2.07", "H194": "Si193 1.48"}, "bader_charges_e": {"Si193": 2.92, "H194": -0.7}, "homo_lumo_gap_eV": {"r²SCAN+rVV10": 7.35, "HSE06-D3(BJ)": 7.63}}, {"state": "the path's start", "is": "a minimum", "energy_eV": -1.21, "lengths_Å": {"H194–Ga44": 1.74, "Si193–F183": 3.27, "Si193–H194": 1.59}, "bonded_neighbours_Å": {"Ga44": "H194 1.74, F96 1.87, F172 1.89, F171 1.89, F175 1.89, F173 1.90", "F183": "Ga45 1.75", "Si193": "H194 1.59, C200 1.84, C196 1.84, Cl195 2.03", "H194": "Si193 1.59, Ga44 1.74"}, "bader_charges_e": {"Ga44": 2.14, "F183": -0.74, "Si193": 2.9, "H194": -0.63, "sum over the atoms from the gas": 0.22}, "gap_eV": {"r²SCAN+rVV10": 3.13, "HSE06-D3(BJ)": 4.13}, "dipole_e_Å": 0.76}, {"state": "the saddle", "is": "a saddle", "energy_eV": -0.65, "lengths_Å": {"H194–Ga44": 1.64, "Si193–F183": 2.06, "Si193–H194": 1.76}, "angles_deg": {"Si193–H194–Ga44": 144, "H194–Si193–F183": 73}, "imaginary_wavenumber_per_cm": 105, "bonded_neighbours_Å": {"Ga44": "H194 1.64, F172 1.90, F171 1.90, F96 1.91, F173 1.92, F175 1.95", "F183": "Ga45 1.83, Si193 2.06", "Si193": "H194 1.76, C196 1.84, C200 1.86, F183 2.06, Cl195 2.07", "H194": "Ga44 1.64, Si193 1.76"}, "bader_charges_e": {"Ga44": 2.06, "F183": -0.8, "Si193": 2.91, "H194": -0.53}, "gap_eV": {"r²SCAN+rVV10": 2.88, "HSE06-D3(BJ)": 3.88}, "dipole_e_Å": 0.69}, {"state": "the path's end", "is": "a minimum", "energy_eV": -1.43, "lengths_Å": {"H194–Ga44": 1.53, "Si193–F183": 1.69, "Si193–H194": 3.16}, "bonded_neighbours_Å": {"Ga44": "H194 1.53, F172 1.93, F96 1.95, F171 1.96, F173 1.97, F175 2.05", "F183": "Si193 1.69, Ga45 1.96", "Si193": "F183 1.69, C200 1.83, C196 1.83, Cl195 2.03", "H194": "Ga44 1.53"}, "bader_charges_e": {"Ga44": 1.92, "F183": -0.86, "Si193": 3.04, "H194": -0.35}, "gap_eV": {"r²SCAN+rVV10": 3.63, "HSE06-D3(BJ)": 4.68}, "dipole_e_Å": 1.05}, {"state": "the surface after the step", "is": "a minimum", "lengths_Å": {"H194–Ga44": 1.53}, "stiff_vibrations_per_cm": [2067], "bonded_neighbours_Å": {"Ga44": "H194 1.53, F172 1.92, F96 1.95, F171 1.97, F173 1.98, F175 2.11", "H194": "Ga44 1.53"}, "bader_charges_e": {"Ga44": 1.9, "H194": -0.32}, "gap_eV": {"r²SCAN+rVV10": 3.54, "HSE06-D3(BJ)": 4.57}, "band_edges_from_the_vacuum_eV": {"r²SCAN+rVV10": {"highest_filled": -9.07, "lowest_empty": -5.54}, "HSE06-D3(BJ)": {"highest_filled": -9.74, "lowest_empty": -5.17}}, "dipole_e_Å": 0.32}, {"state": "the leaving gas", "is": "a molecule of SiC₂H₆ClF", "lengths_Å": {"Si193–F183": 1.6}, "bonded_neighbours_Å": {"F183": "Si193 1.60", "Si193": "F183 1.60, C200 1.84, C196 1.84, Cl195 2.06"}, "bader_charges_e": {"F183": -0.87, "Si193": 3.08}, "homo_lumo_gap_eV": {"r²SCAN+rVV10": 7.41, "HSE06-D3(BJ)": 7.7}}]}, "structures": {"about": "Positions in Å of the reacting groups and the atoms that hold them, with the vacuum along +z. The minima and saddles are r²SCAN+rVV10's. The slab is periodic in its plane, so two bonded atoms may be printed a cell apart.", "the path's start": "Ga44 1.24 7.72 14.88; Ga45 1.00 4.22 15.06; F96 -0.53 7.30 15.32; F171 3.02 8.13 14.39; F172 0.96 9.52 15.38; F173 0.69 8.11 13.10; F175 1.57 5.92 14.40; F183 0.70 4.77 16.69; Si193 1.71 7.55 18.09; H194 1.72 7.40 16.51; Cl195 -0.23 7.17 18.59; C196 2.85 6.22 18.64; H197 3.86 6.43 18.29; H198 2.86 6.20 19.74; H199 2.52 5.25 18.28; C200 2.12 9.30 18.48; H201 2.14 9.40 19.57; H202 3.09 9.57 18.09; H203 1.36 9.98 18.10", "the saddle": "Ga44 1.28 7.67 14.90; Ga45 1.04 4.22 14.96; F96 -0.55 7.26 15.29; F171 3.04 8.12 14.34; F172 0.98 9.49 15.35; F173 0.70 8.08 13.11; F175 1.57 5.86 14.23; F183 0.88 4.99 16.61; Si193 0.97 6.57 17.92; H194 1.65 7.13 16.39; Cl195 -0.76 5.70 18.63; C196 2.52 5.92 18.67; H197 3.39 6.42 18.23; H198 2.51 6.15 19.74; H199 2.62 4.84 18.55; C200 0.63 8.36 18.28; H201 0.41 8.45 19.34; H202 1.49 8.99 18.03; H203 -0.24 8.71 17.73", "the path's end": "Ga44 1.33 7.73 15.03; Ga45 1.02 4.16 14.88; F96 -0.55 7.26 15.32; F171 3.09 8.18 14.28; F172 0.90 9.58 15.34; F173 0.75 8.03 13.18; F175 1.54 5.81 14.33; F183 0.66 4.79 16.70; Si193 0.94 5.01 18.36; H194 1.83 7.34 16.44; Cl195 0.10 3.32 19.13; C196 2.76 5.01 18.54; H197 3.20 5.84 17.99; H198 3.03 5.11 19.59; H199 3.18 4.07 18.17; C200 -0.02 6.50 18.80; H201 -0.11 6.57 19.89; H202 0.48 7.40 18.43; H203 -1.03 6.47 18.38"}, "run_times": ["search for a molecule's low forms with the learned potential OrbMol-v2, 2 runs (11 atoms): 16 to 19 s each on 8 vCPUs (AMD EPYC).", "search for the step's paths with the learned potential PET-MAD and D3(BJ) (203 atoms): 7,323 s on 16 vCPUs (AMD EPYC).", "r²SCAN+rVV10 relaxation, with the learned potential PET-MAD choosing the steps, 17 runs (192 to 203 atoms): 59 to 757 s each on 16 vCPUs (AMD EPYC, AMD EPYC 9755, Intel Xeon, Intel Xeon 6975P-C, Intel Xeon Platinum 8488C).", "r²SCAN+rVV10 single point, with a search for lower electronic states, 23 runs (192 to 203 atoms): 102 to 512 s each on 16 vCPUs (AMD EPYC, AMD EPYC 9755, Intel Xeon, Intel Xeon 6975P-C).", "r²SCAN+rVV10 relaxation of a molecule in the DFT code, with the learned potential PET-MAD choosing the steps, 3 runs (11 atoms): 21 to 32 s each on 8 vCPUs (AMD EPYC).", "r²SCAN+rVV10 single point of a molecule in the DFT code, with a search for lower electronic states, 5 runs (11 atoms): 28 to 48 s each on 8 vCPUs (AMD EPYC).", "r²SCAN+rVV10 search for saddles and their ends in the DFT code, with the learned potential PET-MAD choosing the steps, 2 runs (203 atoms): 1,926 to 5,110 s each on 16 vCPUs (AMD EPYC, AMD EPYC 9755).", "rev-vdW-DF2 single point of a molecule in the DFT code, with a search for lower electronic states, 4 runs (11 atoms): 17 to 32 s each on 8 vCPUs (AMD EPYC).", "RPBE single point of a molecule in the DFT code, with a search for lower electronic states, 4 runs (11 atoms): 10 to 16 s each on 8 vCPUs (AMD EPYC).", "HSE06-D3(BJ) single point of a molecule in the DFT code, with a search for lower electronic states, 4 runs (11 atoms): 26 to 35 s each on 8 vCPUs (AMD EPYC).", "ωB97M-V single point of a molecule in the DFT code, with a search for lower electronic states, 2 runs (11 atoms): 52 to 90 s each on 8 vCPUs (AMD EPYC).", "rev-vdW-DF2 single point, with a search for lower electronic states, 4 runs (192 to 203 atoms): 66 to 216 s each on 16 vCPUs (AMD EPYC, AMD EPYC 9755, Intel Xeon).", "RPBE single point, with a search for lower electronic states, 4 runs (192 to 203 atoms): 50 to 272 s each on 16 vCPUs (AMD EPYC, Intel Xeon, Intel Xeon 6975P-C).", "HSE06-D3(BJ) single point, with a search for lower electronic states, 2 runs (192 atoms): 19 to 21 s each on one H200.", "ωB97M-V single point, with a search for lower electronic states, 2 runs (192 atoms): 53 to 58 s each on one H200.", "rev-vdW-DF2 single points on 4 structures in the DFT code, with a search for lower electronic states, 2 runs (203 atoms): 615 to 817 s each on 16 vCPUs (AMD EPYC 9755, Intel Xeon 6975P-C).", "RPBE single points on 4 structures in the DFT code, with a search for lower electronic states, 2 runs (203 atoms): 520 to 600 s each on 16 vCPUs (AMD EPYC 9755, Intel Xeon 6975P-C).", "HSE06-D3(BJ) single points on 4 structures in the DFT code, with a search for lower electronic states, 2 runs (203 atoms): 92 s each on one H100.", "ωB97M-V single points on 4 structures in the DFT code, with a search for lower electronic states, 2 runs (203 atoms): 244 to 263 s each on one H100.", "r²SCAN+rVV10 force constants by finite differences in the DFT code, 10 runs (192 to 203 atoms): 690 to 5,151 s each on 16 vCPUs (AMD EPYC, AMD EPYC 9755, Intel Xeon 6975P-C).", "r²SCAN+rVV10 force constants by finite differences in the DFT code, 2 runs (11 atoms): 187 to 246 s each on 8 vCPUs (AMD EPYC).", "search for bound states with the learned potential PET-MAD and D3(BJ), 2 runs (203 atoms): 360 to 433 s each on 16 vCPUs (AMD EPYC, Intel Xeon).", "HSE06-D3(BJ) single point, with a search for lower electronic states (203 atoms): 24 s on one H100.", "ωB97M-V single point, with a search for lower electronic states (203 atoms): 68 s on one H100.", "search for low forms with the learned potential PET-MAD and D3(BJ) (192 atoms): 2,968 s on 16 vCPUs (AMD EPYC).", "HSE06-D3(BJ) single point, with a search for lower electronic states (192 atoms): 1,474 s on 16 vCPUs (Intel Xeon).", "a run of the DFT code that needed more memory (192 atoms): 707 s on 16 vCPUs (AMD EPYC).", "ωB97M-V single point, with a search for lower electronic states (192 atoms): 2,186 s on 32 vCPUs (Intel Xeon).", "r²SCAN+rVV10 relaxation of a molecule in the DFT code, with the learned potential OrbMol-v2 choosing the steps, 2 runs (11 atoms): 19 to 21 s each on 16 vCPUs (AMD EPYC).", "a run of the DFT code that needed more memory, 2 runs (11 atoms): 24 to 52 s each on 8 vCPUs (AMD EPYC).", "ωB97M-V single point of a molecule in the DFT code, with a search for lower electronic states (11 atoms): 19 s on one H100.", "ωB97M-V single point of a molecule in the DFT code, with a search for lower electronic states (11 atoms): 19 s on one H200."]}